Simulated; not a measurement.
{"formula": "Sr3CeTh2N6", "space_group": "C2/m", "property": "spin–orbit splittings at the band edges", "method": {"name": "r²SCAN with spin–orbit coupling", "program": "dft", "known_error": "In our tests on 11 semiconductors with no atom heavier than tellurium, r²SCAN's split-off energies were typically 5% under the measured ones (in Carrier and Wei, arXiv:cond-mat/0403409), while its gaps are usually too narrow, and its spin splittings have had only one test against measurement (Sakano et al., arXiv:1205.3005)."}, "notes": ["The bands, and so the gap, were made self-consistent with spin–orbit coupling, with no atom moved.", "The crystal has an inversion, which with time reversal keeps every level twofold, so no band's spins are split.", "Coordinates of k are in the reciprocal axes of the conventional cell.", "The remaining notes are on the crystal's structure and ground state.", "The gap in r²SCAN is typically 20 to 30% too narrow, by our tests.", "With spin–orbit coupling a gap in r²SCAN is usually too narrow, so it needn't be nearer the real one than the gap without."], "structure": {"cell": {"a": 6.403, "b": 11.091, "c": 6.419, "beta": 109.4}, "sites": [["Sr", "2a", 0, 0, 0], ["Sr", "4g", 0, 0.3355, 0], ["Ce", "2d", 0, 0.5, 0.5], ["Th", "4h", 0, 0.1668, 0.5], ["N", "4i", 0.2404, 0, 0.7093], ["N", "8j", 0.2343, 0.3354, 0.7095]], "relaxed_in": "r²SCAN", "starting_structure": "a calculated one from the Alexandria database"}, "values": {"r²SCAN_gap_without_the_coupling_eV": 1.31, "r²SCAN_gap_with_the_coupling_eV": 1.09, "valence_top_at": "zone-boundary point k = (0, 1, 0)", "conduction_bottom_at": "near k = (0.64, 0, −0.35)", "valence_spin_splitting_meV": 0, "valence_spin_splitting_coefficient_α_eV_Å": 0, "conduction_spin_splitting_meV": 0, "conduction_spin_splitting_coefficient_α_eV_Å": 0}, "ground_state": {"method": "r²SCAN", "program": "dft", "energy_above_hull_meV_per_atom": 3, "magnetic_order": "none"}, "notes_on_the_results": {"notes": ["Without the coupling, neither edge is a threefold level that lies clear of the other bands, so no split-off energy is given."]}, "run_times": {"this_property": ["r²SCAN+SOC single point with band energies (12 atoms, 36 k-points, with a search for the band edges over many further k-points): 14 s on 16 vCPUs (AMD EPYC)."]}}